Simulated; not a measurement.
{"formula": "La2(SO4)3", "space_group": "R-3c", "property": "orbital make-up of the electronic states", "method": {"name": "r²SCAN, with Löwdin's projections of the states", "program": "our DFT code", "known_error": "In our tests on 61 crystals, our DFT code and VASP agreed within 0.05 eV on a centre and 1 point on a share nine times in ten, but another choice of orbitals often changes a share by 10 to 60% of itself, and typically moves a centre by 0.1 eV, or by 0.3 for an early metal's d and 0.7 for a metal's p."}, "notes": ["Our DFT code projects the states on free atoms' orbitals, made orthogonal by Löwdin's method, and our own script averages over energy, so counts and shares are approximate.", "A shell's centre is the mean energy of the middle 80% of its filled states, over all its element's atoms, and its marks are the means around their 10% and 90% points. Its count includes its share of the bonds, so a formally empty shell has one too.", "What a shell has below the lowest energy that is counted, as in the 2s bands of N, O and F, is left out, so its count can be short.", "Energies are from the valence-band top, and states are counted down to −12 eV. A shell may have gaps between its marks, so its centre is a mean and needn't be a level. Weight in a distant band can pull a mark far out, and the centre too.", "The shares of the highest filled and the lowest empty state are means over any states that are degenerate with them. Those within 0.3 eV can differ, since a flatter band nearby can outweigh that state.", "The rest of the states lies in shells that aren't named, such as most elements' outer s, or in no orbital, as between the atoms. Most metals' empty p shells aren't projected on, so their neighbours' counts and shares take in part of that weight.", "The d shell of La is wide enough to take in part of the neighbours' states, so its weight in the filled states can be too high.", "The f shell of La is empty in the free atom, so its count is mixed in from other states, and its weight in the filled states depends much on the projection.", "r²SCAN puts the empty f levels of La too low, so their share of the lowest empty states can be too high.", "The remaining notes are on the crystal's structure and ground state.", "The gap in r²SCAN is typically 20 to 30% too narrow, by our tests."], "caution": "The crystal's structure or ground state is in some doubt; see the notes after the results.", "structure": {"cell": {"a": 9.681, "c": 24.652}, "sites": [["La", "12c", 0, 0, 0.1412], ["S", "18e", 0.2809, 0, 0.25], ["O", "36f", 0.0351, 0.2266, 0.9091], ["O", "36f", 0.0233, 0.2053, 0.2016]], "relaxed_in": "r²SCAN", "starting_structure": "a calculated one from the Materials Project"}, "values": {"filled_shells": {"La 5d": {"electrons_per_atom": 1.0, "centre_eV": -3.86, "lower_mark_eV": -8.2, "upper_mark_eV": -0.5}, "La 4f": {"electrons_per_atom": 0.2, "centre_eV": -2.45, "lower_mark_eV": -6.1, "upper_mark_eV": -0.2}, "S 3p": {"electrons_per_atom": 1.2, "centre_eV": -5.8, "lower_mark_eV": -6.4, "upper_mark_eV": -3.8}, "O 2p": {"electrons_per_atom": 4.8, "centre_eV": -2.44, "lower_mark_eV": -6.3, "upper_mark_eV": -0.2}}, "shares_within_0.3_eV_of_the_valence_band_top_percent": {"O 2p": 98, "La 4f": 1, "the rest": 1}, "shares_within_0.3_eV_of_the_conduction_band_bottom_percent": {"La 4f": 97, "O 2p": 1, "La 5d": 1, "the rest": 1}, "shares_of_the_highest_filled_state_percent": {"O 2p": 99, "the rest": 1}, "shares_of_the_lowest_empty_state_percent": {"La 4f": 100}}, "ground_state": {"method": "r²SCAN", "program": "our DFT code", "energy_above_hull_meV_per_atom": 42, "magnetic_order": "none"}, "notes_on_the_results": {"notes": ["The remaining notes are on the crystal's structure and ground state.", "The crystal lies 42 meV per atom above another structure of this formula, one built by analogy with a form of Pr₂S₃O₁₂, in space group C2/c."]}, "run_times": {"this_property": ["Our DFT code, r²SCAN single point with density of states (34 atoms, 4×4×4 k-mesh, 7×7×7 k-mesh for the density of states): 48 s on 16 vCPUs (AMD EPYC)."]}}